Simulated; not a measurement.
{"formula": "Tl4O3", "space_group": "P2_1/m", "property": "orbital make-up of the electronic states", "method": {"name": "r²SCAN+rVV10, with Löwdin's projections of the states", "program": "our DFT code", "known_error": "In our tests on 61 crystals, our DFT code and VASP agreed within 0.05 eV on a centre and 1 point on a share nine times in ten, but another choice of orbitals often changes a share by 10 to 60% of itself, and typically moves a centre by 0.1 eV, or by 0.3 for an early metal's d and 0.7 for a metal's p."}, "notes": ["Our DFT code projects the states on free atoms' orbitals, made orthogonal by Löwdin's method, and our own script averages over energy, so counts and shares are approximate.", "A shell's centre is the mean energy of the middle 80% of its filled states, over all its element's atoms, and its marks are the means around their 10% and 90% points. Its count includes its share of the bonds, so a formally empty shell has one too.", "What a shell has below the lowest energy that is counted, as in the 2s bands of N, O and F, is left out, so its count can be short.", "Energies are from the valence-band top, and states are counted down to −12 eV, or −17 for Tl 6s. A shell may have gaps between its marks, so its centre is a mean and needn't be a level. Weight in a distant band can pull a mark far out, and the centre too.", "The shares of the highest filled and the lowest empty state are means over any states that are degenerate with them. Those within 0.3 eV can differ, since a flatter band nearby can outweigh that state.", "The rest of the states lies in shells that aren't named, such as most elements' outer s, or in no orbital, as between the atoms.", "These states are calculated without spin–orbit coupling, which would split Tl 6p."], "caution": "The crystal's structure or ground state is in some doubt; see the notes after the results.", "structure": {"cell": {"a": 7.572, "b": 3.473, "c": 10.874, "beta": 109.25}, "sites": [["Tl", "2e", 0.075, 0.25, 0.3912], ["Tl", "2e", 0.2763, 0.25, 0.8671], ["Tl", "2e", 0.5663, 0.25, 0.3668], ["Tl", "2e", 0.8044, 0.25, 0.8552], ["O", "2e", 0.1354, 0.25, 0.6111], ["O", "2e", 0.7213, 0.25, 0.5984], ["O", "2e", 0.9767, 0.25, 0.174]], "relaxed_in": "r²SCAN+rVV10", "starting_structure": "a calculated one from the Materials Project"}, "values": {"filled_shells": {"Tl 6s": {"electrons_per_atom": 1.4, "centre_eV": -4.29, "lower_mark_eV": -6.3, "upper_mark_eV": -0.7}, "Tl 6p": {"electrons_per_atom": 0.9, "centre_eV": -3.33, "lower_mark_eV": -6.8, "upper_mark_eV": -1.0}, "O 2p": {"electrons_per_atom": 4.9, "centre_eV": -2.51, "lower_mark_eV": -5.9, "upper_mark_eV": -0.8}}, "shares_within_0.3_eV_of_the_valence_band_top_percent": {"O 2p": 54, "Tl 6s": 33, "Tl 6p": 10, "the rest": 3}, "shares_within_0.3_eV_of_the_conduction_band_bottom_percent": {"Tl 6p": 55, "O 2p": 22, "Tl 6s": 12, "the rest": 12}, "shares_of_the_highest_filled_state_percent": {"O 2p": 57, "Tl 6s": 32, "Tl 6p": 8, "the rest": 3}, "shares_of_the_lowest_empty_state_percent": {"Tl 6p": 61, "O 2p": 18, "Tl 6s": 8, "the rest": 13}}, "ground_state": {"method": "r²SCAN+rVV10", "program": "our DFT code", "energy_above_hull_meV_per_atom": 0, "magnetic_order": "none"}, "notes_on_the_results": {"notes": ["The remaining notes are on the crystal's structure and ground state.", "At its size, the gap in r²SCAN+rVV10 is typically 20 to 40% too narrow, by our tests, and can be under half the real one."]}, "run_times": {"this_property": ["Our DFT code, r²SCAN+rVV10 single point with density of states (14 atoms, 84 k-points, 768-point k-mesh for the density of states): 31 s on 16 vCPUs (AMD EPYC)."]}}